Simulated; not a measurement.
{"series": "Core levels after adsorption of the compounds MI4 on bare TiN(100)", "what_changes": "the central atom M", "about": "These values are gathered from the members' own records, and the series may have further members that aren't given here. A pair of members is compared in the methods that have both. The methods disagree on it if two put it in opposite orders, each by more than any stated margin, and it's otherwise too close to tell if one is within that margin. Signs are counted likewise. A percentage is null where the mean size is within the margin. Agreement between methods doesn't show that they're right.", "quantities": [{"quantity": "shift of the named atom's line from the free molecule's, in eV", "methods_and_checks": ["Plane-wave PAW DFT in VASP 6.6.1, as the difference of total energies with and without a core hole, corrected on a surface for the hole's periodic images. Each functional takes the same structure, which r²SCAN+rVV10 in our DFT code relaxed, mostly from a learned potential's proposal. Each element's binding energies are tied to one measured line, so the functionals' agreement on their size shows little, and it's their changes between members that test them. The runs have a frozen core, and on our test molecules r²SCAN's 2p shifts of Al, Si, P and S were on average 6 to 7% larger than all-electron PySCF's, by up to 0.6 eV, and some metals' were off by as large a share or more. A small shift whose initial- and final-state parts nearly cancel can be off by a larger one. A member with unlike atoms of an element gives the sort that its note names. Unless the quantity names an element, that atom can be of another element from one member to the next, as the one that binds comes first. Outside metals each face has its own zero, its vacuum level, so a change of binding energy between faces includes that of their potentials, and spectra wouldn't show it as it stands. Members can differ in their site and coverage, and their own records have the known errors."], "members": [{"member": "SiI4", "note": "2p3/2 of Si in SiI4, bonded to Ti of the surface; counted from free SiI4's Si bonded to 4 I; its own record has a doubt; its sort is unchecked against measurements", "r²SCAN": -6.72, "RPBE": -6.38, "PBEsol": -6.11}, {"member": "HfI4", "note": "4f7/2 of Hf in HfI4, bonded to 4 I, and to N of the surface; counted from free HfI4's Hf bonded to 4 I; its sort is unchecked against measurements", "r²SCAN": -4.86, "RPBE": -4.73, "PBEsol": -4.55}], "agreement": {"margin": 0.1, "all methods": {"on_each_member's_sign": {"agree": 2, "disagree": 0}, "on_each_pair's_order": {"agree": 1, "disagree": 0}}, "RPBE against r²SCAN": {"on_each_member's_sign": {"agree": 2, "disagree": 0}, "on_each_pair's_order": {"agree": 1, "disagree": 0}, "mean_difference": 0.235, "mean_absolute_difference_as_percent_of_the_mean_size": 4.1, "mean_absolute_difference_in_changes_between_members_as_percent_of_their_mean_size": 11.3}, "PBEsol against r²SCAN": {"on_each_member's_sign": {"agree": 2, "disagree": 0}, "on_each_pair's_order": {"agree": 1, "disagree": 0}, "mean_difference": 0.46, "mean_absolute_difference_as_percent_of_the_mean_size": 7.9, "mean_absolute_difference_in_changes_between_members_as_percent_of_their_mean_size": 16.1}}}, {"quantity": "I 3d5/2 binding energy from the Fermi level, in eV", "methods_and_checks": ["Plane-wave PAW DFT in VASP 6.6.1, as the difference of total energies with and without a core hole, corrected on a surface for the hole's periodic images. Each functional takes the same structure, which r²SCAN+rVV10 in our DFT code relaxed, mostly from a learned potential's proposal. Each element's binding energies are tied to one measured line, so the functionals' agreement on their size shows little, and it's their changes between members that test them. The runs have a frozen core, and on our test molecules r²SCAN's 2p shifts of Al, Si, P and S were on average 6 to 7% larger than all-electron PySCF's, by up to 0.6 eV, and some metals' were off by as large a share or more. A small shift whose initial- and final-state parts nearly cancel can be off by a larger one. A member with unlike atoms of an element gives the sort that its note names. Unless the quantity names an element, that atom can be of another element from one member to the next, as the one that binds comes first. Outside metals each face has its own zero, its vacuum level, so a change of binding energy between faces includes that of their potentials, and spectra wouldn't show it as it stands. Members can differ in their site and coverage, and their own records have the known errors."], "members": [{"member": "SiI4", "note": "3d5/2 of I in SiI4, bonded to Ti of the surface; its own record has a doubt; its sort is unchecked against measurements", "r²SCAN": 619.06, "RPBE": 619.13, "PBEsol": 619.14}, {"member": "HfI4", "note": "3d5/2 of I in HfI4, bonded to Hf, and to Ti of the surface; its sort is unchecked against measurements", "r²SCAN": 620.24, "RPBE": 620.23, "PBEsol": 620.19}], "agreement": {"margin": 0.1, "all methods": {"on_each_member's_sign": {"agree": 2, "disagree": 0}, "on_each_pair's_order": {"agree": 1, "disagree": 0}}, "RPBE against r²SCAN": {"on_each_member's_sign": {"agree": 2, "disagree": 0}, "on_each_pair's_order": {"agree": 1, "disagree": 0}, "mean_difference": 0.03, "mean_absolute_difference_as_percent_of_the_mean_size": 0.0, "mean_absolute_difference_in_changes_between_members_as_percent_of_their_mean_size": 6.8}, "PBEsol against r²SCAN": {"on_each_member's_sign": {"agree": 2, "disagree": 0}, "on_each_pair's_order": {"agree": 1, "disagree": 0}, "mean_difference": 0.015, "mean_absolute_difference_as_percent_of_the_mean_size": 0.0, "mean_absolute_difference_in_changes_between_members_as_percent_of_their_mean_size": 11.0}}}, {"quantity": "shift from the substrate's own line, of a surface atom that the species has changed, in eV", "methods_and_checks": ["Plane-wave PAW DFT in VASP 6.6.1, as the difference of total energies with and without a core hole, corrected on a surface for the hole's periodic images. Each functional takes the same structure, which r²SCAN+rVV10 in our DFT code relaxed, mostly from a learned potential's proposal. Each element's binding energies are tied to one measured line, so the functionals' agreement on their size shows little, and it's their changes between members that test them. The runs have a frozen core, and on our test molecules r²SCAN's 2p shifts of Al, Si, P and S were on average 6 to 7% larger than all-electron PySCF's, by up to 0.6 eV, and some metals' were off by as large a share or more. A small shift whose initial- and final-state parts nearly cancel can be off by a larger one. A member with unlike atoms of an element gives the sort that its note names. Unless the quantity names an element, that atom can be of another element from one member to the next, as the one that binds comes first. Outside metals each face has its own zero, its vacuum level, so a change of binding energy between faces includes that of their potentials, and spectra wouldn't show it as it stands. Members can differ in their site and coverage, and their own records have the known errors."], "members": [{"member": "SiI4", "note": "2p3/2 of surface Ti bonded to 5 N, and to Si of the species; its own record has a doubt; its sort is unchecked against measurements", "r²SCAN": -0.07, "RPBE": -0.12, "PBEsol": -0.14}, {"member": "HfI4", "note": "2p3/2 of surface Ti bonded to 5 N, and to I of the species; its sort is unchecked against measurements", "r²SCAN": 0.02, "RPBE": 0.0, "PBEsol": 0.01}], "agreement": {"margin": 0.1, "all methods": {"on_each_member's_sign": {"agree": 0, "disagree": 0, "too_close_to_tell": 2}, "on_each_pair's_order": {"agree": 0, "disagree": 0, "too_close_to_tell": 1}}, "RPBE against r²SCAN": {"on_each_member's_sign": {"agree": 0, "disagree": 0, "too_close_to_tell": 2}, "on_each_pair's_order": {"agree": 0, "disagree": 0, "too_close_to_tell": 1}, "mean_difference": -0.035, "mean_absolute_difference_as_percent_of_the_mean_size": null, "mean_absolute_difference_in_changes_between_members_as_percent_of_their_mean_size": null}, "PBEsol against r²SCAN": {"on_each_member's_sign": {"agree": 0, "disagree": 0, "too_close_to_tell": 2}, "on_each_pair's_order": {"agree": 0, "disagree": 0, "too_close_to_tell": 1}, "mean_difference": -0.04, "mean_absolute_difference_as_percent_of_the_mean_size": null, "mean_absolute_difference_in_changes_between_members_as_percent_of_their_mean_size": null}}}]}